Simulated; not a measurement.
{"material": "amorphous SiO₂/largely crystalline HfO₂ with an oxide layer of 75% Ra and 25% Dy", "family": "dipole layers between amorphous silica and largely crystalline hafnia", "design": {"dopant": "Ra", "codopant": "Dy", "share": 25}, "added_cations_1e14_per_cm2": {"Dy": 1.81, "Ra": 5.44}, "method": "Learned potentials made this structure. NEP89 quenched the two films, and PET-MAD relaxed them, and then, with every mass set to 25 u, melted the middle of the stack at 5000 K, held it at 3200 K for 4.5 ps, cooled it to 1400 K in 9 ps and then to 100 K, and relaxed it. r²SCAN in our DFT code at 500 eV (PAW, Γ point, dipole correction) then relaxed it for up to 12 steps, towards 0.12 eV/Å. Atoms tagged 0 stayed where the potentials put them, and those tagged 2 moved as one body. The undoped stacks' and crystalline oxides' values were calculated beforehand in our DFT code, with the same PAW files. A threshold shift is the vacuum step of a blank, which is the same stack with a layer of HfO₂, less this stack's. The learned potential is poor for open 4f shells, so it melted Y in place of Dy, and only the DFT relaxation tells the two apart. There Dy is trivalent, with its 4f electrons held in the core, so their levels are left out of the gap.", "check_against_measurements": "This method missed its check: for six elements, differences between mean shifts were 0.32 V off, where 0.25 was allowed and predicting no change gives 0.44. That supports a large change's direction, and not its size. The other quantities are unchecked. Measured with Dy alone, in other stacks: about −0.25 V from a 1 nm cap, of which an unknown share reached the interface (Van Elshocht et al., Journal of Vacuum Science and Technology B 27, 209, 2009). No measured shift was compared for Ra.", "limits": "There is no silicon channel, gate metal or fixed charge, and the layer was put at the interface by hand. The potentials have no explicit long-range electrostatics. PET-MAD's energies favour large dipoles more than r²SCAN's do, so it probably exaggerates differences between layers. The slab's free faces can set its gap. The melt's height is fixed by an assumed volume for each oxide, which the added thickness mostly repeats.", "note": "This is one small glass. Its step scatters from glass to glass by 0.6 to 1.2 V, depending on the layer, so only the mean of many is a prediction. A state's shares are as our DFT code divides it among the atoms, and another division would give other shares.", "caution": "Some of these results are doubtful; see the notes after them.", "zero_of_the_shifts": "The blank only adds HfO₂ to HfO₂, which should shift nothing, yet its vacuum step lies 0.26 ± 0.05 V from that of the stack with no layer, for an unknown cause. So the zero of these shifts is unsure by about that much, and those from the blank were mostly more negative than the measured ones.", "threshold_shift_of_all_cells_V": {"mean": -1.025, "standard_error": 0.08, "cells": 124, "mean_from_the_stack_with_no_layer": -0.768}, "r2SCAN": {"vacuum_step_hafnia_less_silica_eV": -0.571, "slab_gap_eV": 3.723, "highest_filled_state_shares": {"O": 0.93, "Si": 0.01, "Hf": 0.02, "Dy": 0.03, "Ra": 0.02}, "lowest_empty_state_shares": {"O": 0.63, "Si": 0.06, "Hf": 0.05, "Dy": 0.07, "Ra": 0.18}, "threshold_shift_V": -0.196, "largest_force_left_eV_per_angstrom": 0.057, "dopants": {"Dy": {"effective_coordination_number": 4.57, "oxygen_bond_angstrom": 2.209, "share_of_its_oxygens_on_Si": 0.56, "share_of_its_oxygens_on_Hf": 0.33}, "Ra": {"effective_coordination_number": 6.68, "oxygen_bond_angstrom": 2.867, "share_of_its_oxygens_on_Si": 0.15, "share_of_its_oxygens_on_Hf": 0.85}}, "Si_O_Si_bridges": 45, "oxygens_on_one_Si": 6, "O_O_bonds": 0}, "structure_from_the_learned_potentials": {"cell_angstrom": [10.5, 10.5, 30.0], "elements": "O Si Si O O Si Si O O Si O O O O O O Si Si O O O O O Si O O O O O Si O O Si Si Si O O O O O Si O Si O O Si O Si O O O O O O Si Si Si O Si O Si O O O O O Si Si Si O O O O O Hf O O O O O Hf O Hf O Hf O O O O Hf O O O O O Hf O Hf Hf O Hf O O Hf Hf O O O O Hf O O Hf O O Hf Hf O Hf Hf O Hf Hf O O O Hf O O O O Hf O Hf O O Hf Hf O O O O O O Dy O Dy Ra Ra O O Ra Ra Ra Ra O O O O O O", "tags": "10001001011011011111001100001111101001110010110010011001110010110010011122221221212122121122222112222121121211221221121211111121211221122211111111111111111111111", "positions_angstrom": [[1.367, 2.406, 10.728], [0.858, 0.258, 6.587], [0.683, 7.931, 6.239], [0.767, 7.976, 7.869], [7.586, 3.195, 13.102], [5.648, 7.048, 6.493], [1.409, 3.101, 6.652], [4.576, 6.131, 12.768], [6.904, 7.275, 5.441], [5.1, 1.687, 10.681], [8.462, 7.548, 11.115], [8.52, 2.298, 8.114], [5.282, 2.848, 11.82], [5.623, 1.785, 14.295], [2.857, 6.079, 7.959], [5.294, 0.268, 11.492], [4.922, 5.881, 14.357], [5.97, 2.988, 13.277], [3.472, 5.844, 15.065], [1.939, 9.041, 10.205], [10.346, 3.455, 6.394], [1.143, 9.414, 5.705], [0.043, 8.604, 11.942], [9.225, 8.948, 11.028], [4.306, 6.373, 5.838], [8.108, 4.556, 6.893], [7.948, 8.412, 7.526], [8.141, 2.042, 5.641], [7.958, 9.922, 11.497], [7.568, 2.556, 9.368], [8.873, 5.023, 11.699], [1.544, 6.582, 10.465], [5.198, 6.789, 11.446], [8.178, 8.204, 5.905], [6.374, 9.589, 11.102], [1.36, 10.481, 8.11], [1.685, 6.778, 5.711], [3.744, 1.924, 9.842], [6.363, 9.312, 9.52], [2.278, 7.804, 12.76], [8.206, 0.493, 6.195], [6.148, 6.028, 7.642], [8.758, 3.432, 11.998], [6.993, 0.261, 7.29], [1.603, 1.521, 13.297], [1.497, 7.983, 11.383], [1.627, 2.932, 8.239], [8.802, 3.104, 6.718], [9.887, 9.39, 9.617], [5.395, 8.51, 7.223], [6.852, 3.969, 9.144], [8.496, 2.576, 10.681], [4.13, 6.768, 10.227], [9.749, 0.4, 6.709], [2.838, 5.842, 6.365], [2.444, 2.913, 9.636], [8.067, 6.071, 10.742], [6.489, 5.906, 11.02], [6.639, 9.308, 7.958], [1.596, 1.596, 6.019], [1.287, 2.761, 12.299], [2.412, 4.269, 6.079], [5.705, 8.3, 11.822], [6.337, 1.568, 9.643], [9.667, 7.594, 5.716], [8.064, 9.692, 5.2], [2.842, 5.98, 9.6], [0.899, 9.18, 8.96], [7.376, 5.182, 8.21], [8.431, 5.931, 9.172], [10.118, 2.871, 12.648], [2.975, 4.407, 9.928], [4.712, 6.473, 22.989], [4.382, 8.222, 24.8], [3.233, 9.973, 24.374], [7.191, 4.723, 24.753], [7.13, 4.117, 18.889], [9.635, 8.226, 24.797], [7.233, 9.976, 22.794], [7.457, 3.026, 16.373], [0.57, 1.223, 23.267], [0.598, 5.02, 21.128], [5.826, 4.722, 23.275], [8.913, 7.992, 17.353], [3.236, 2.973, 24.371], [1.938, 4.728, 24.75], [4.713, 4.354, 17.059], [7.239, 6.467, 22.792], [3.338, 0.93, 20.72], [4.561, 0.725, 18.889], [4.709, 2.973, 22.981], [4.708, 9.976, 22.989], [9.96, 6.477, 22.984], [1.937, 1.223, 24.74], [9.634, 4.728, 24.8], [1.793, 9.984, 20.459], [0.7, 8.243, 21.159], [8.489, 6.473, 24.377], [5.824, 1.225, 23.278], [9.632, 1.219, 24.795], [8.488, 2.974, 24.382], [5.044, 1.121, 16.957], [1.984, 2.977, 22.787], [0.502, 3.014, 20.541], [3.855, 2.796, 21.02], [7.24, 2.974, 22.796], [0.284, 4.364, 15.01], [9.96, 2.977, 22.992], [9.561, 1.364, 16.664], [8.782, 2.855, 18.003], [9.954, 9.973, 22.979], [7.193, 8.223, 24.746], [0.356, 8.078, 17.303], [1.984, 9.97, 22.786], [1.988, 6.473, 22.787], [7.004, 2.834, 20.51], [5.262, 4.885, 18.884], [4.378, 1.228, 24.799], [5.006, 7.901, 19.718], [3.236, 6.472, 24.375], [3.758, 6.084, 19.696], [5.562, 2.831, 16.116], [1.935, 6.654, 20.571], [6.173, 6.644, 18.666], [0.281, 2.332, 18.688], [3.129, 8.456, 20.36], [0.575, 4.727, 23.273], [2.709, 0.143, 18.477], [1.941, 8.225, 24.744], [0.753, 6.896, 15.801], [0.358, 9.744, 18.934], [8.487, 9.972, 24.376], [7.19, 1.227, 24.754], [0.955, 0.733, 17.502], [6.15, 8.201, 21.174], [4.38, 4.719, 24.794], [0.574, 8.227, 23.269], [5.822, 8.224, 23.275], [1.038, 6.822, 18.797], [2.392, 3.574, 20.004], [5.564, 4.322, 21.05], [5.824, 1.347, 21.173], [8.99, 3.254, 20.377], [0.562, 1.096, 21.165], [1.671, 5.863, 13.944], [5.604, 9.542, 18.713], [0.12, 2.311, 14.88], [1.831, 4.587, 17.245], [7.299, 9.916, 16.506], [1.814, 1.946, 16.188], [9.54, 4.659, 17.797], [8.392, 9.953, 20.488], [8.723, 6.119, 19.938], [8.45, 5.73, 15.658], [2.976, 10.017, 14.31], [7.56, 1.456, 19.028], [5.486, 4.234, 14.277], [0.946, 9.689, 16.206], [6.054, 6.805, 14.95], [4.851, 2.731, 19.234], [1.962, 4.137, 12.683]]}, "structure_after_r2SCAN": {"cell_angstrom": [10.5, 10.5, 30.0], "elements": "O Si Si O O Si Si O O Si O O O O O O Si Si O O O O O Si O O O O O Si O O Si Si Si O O O O O Si O Si O O Si O Si O O O O O O Si Si Si O Si O Si O O O O O Si Si Si O O O O O Hf O O O O O Hf O Hf O Hf O O O O Hf O O O O O Hf O Hf Hf O Hf O O Hf Hf O O O O Hf O O Hf O O Hf Hf O Hf Hf O Hf Hf O O O Hf O O O O Hf O Hf O O Hf Hf O O O O O O Dy O Dy Ra Ra O O Ra Ra Ra Ra O O O O O O", "tags": "10001001011011011111001100001111101001110010110010011001110010110010011122221221212122121122222112222121121211221221121211111121211221122211111111111111111111111", "positions_angstrom": [[1.362, 2.458, 10.719], [0.858, 0.258, 6.587], [0.683, 7.931, 6.239], [0.767, 7.976, 7.869], [7.625, 3.137, 13.043], [5.648, 7.048, 6.493], [1.409, 3.101, 6.652], [4.699, 6.028, 12.844], [6.904, 7.275, 5.441], [5.101, 1.624, 10.678], [8.529, 7.485, 11.121], [8.52, 2.298, 8.114], [5.273, 2.746, 11.851], [5.824, 1.598, 14.277], [2.857, 6.079, 7.959], [5.308, 0.189, 11.46], [5.138, 5.696, 14.417], [6.039, 2.847, 13.278], [3.713, 5.704, 15.177], [1.946, 9.018, 10.19], [10.346, 3.455, 6.394], [1.143, 9.414, 5.705], [0.091, 8.565, 11.938], [9.269, 8.896, 11.041], [4.306, 6.373, 5.838], [8.108, 4.556, 6.893], [7.948, 8.412, 7.526], [8.141, 2.042, 5.641], [7.985, 9.847, 11.524], [7.576, 2.554, 9.382], [8.972, 4.94, 11.627], [1.607, 6.568, 10.442], [5.264, 6.691, 11.5], [8.178, 8.204, 5.905], [6.406, 9.517, 11.112], [1.36, 10.481, 8.11], [1.685, 6.778, 5.711], [3.737, 1.863, 9.844], [6.405, 9.282, 9.52], [2.364, 7.786, 12.752], [8.206, 0.493, 6.195], [6.148, 6.028, 7.642], [8.83, 3.366, 11.996], [6.993, 0.261, 7.29], [1.797, 1.626, 13.244], [1.559, 7.951, 11.395], [1.627, 2.932, 8.239], [8.802, 3.104, 6.718], [9.892, 9.378, 9.622], [5.395, 8.51, 7.223], [6.852, 3.969, 9.144], [8.54, 2.522, 10.665], [4.204, 6.682, 10.267], [9.749, 0.4, 6.709], [2.838, 5.842, 6.365], [2.461, 2.892, 9.632], [8.133, 6.01, 10.746], [6.565, 5.831, 11.053], [6.639, 9.308, 7.958], [1.596, 1.596, 6.019], [1.337, 2.852, 12.293], [2.412, 4.269, 6.079], [5.77, 8.216, 11.825], [6.342, 1.564, 9.639], [9.667, 7.594, 5.716], [8.064, 9.692, 5.2], [2.896, 5.948, 9.61], [0.899, 9.18, 8.96], [7.376, 5.182, 8.21], [8.445, 5.921, 9.154], [10.175, 2.831, 12.698], [3.059, 4.367, 9.867], [5.38, 6.155, 23.112], [5.05, 7.904, 24.923], [3.901, 9.655, 24.497], [7.859, 4.405, 24.876], [7.654, 3.788, 18.976], [10.303, 7.908, 24.92], [7.902, 9.658, 22.917], [7.936, 2.793, 16.391], [1.238, 0.905, 23.39], [1.232, 4.713, 21.23], [6.494, 4.404, 23.398], [9.403, 7.876, 17.764], [3.904, 2.654, 24.494], [2.607, 4.41, 24.873], [5.165, 4.011, 17.213], [7.907, 6.149, 22.915], [3.987, 0.58, 20.83], [5.114, 0.444, 18.944], [5.378, 2.655, 23.104], [5.376, 9.657, 23.112], [10.629, 6.158, 23.107], [2.605, 0.905, 24.863], [10.302, 4.41, 24.923], [2.385, 9.715, 20.536], [1.311, 7.965, 21.278], [9.158, 6.155, 24.5], [6.492, 0.907, 23.401], [10.3, 0.901, 24.918], [9.156, 2.656, 24.505], [5.614, 0.909, 17.032], [2.652, 2.659, 22.91], [1.074, 2.726, 20.601], [4.445, 2.449, 21.172], [7.908, 2.655, 22.918], [0.66, 4.212, 15.079], [10.628, 2.659, 23.114], [10.058, 1.132, 16.745], [9.291, 2.633, 18.091], [10.622, 9.655, 23.102], [7.861, 7.904, 24.868], [0.826, 7.876, 17.504], [2.652, 9.652, 22.91], [2.656, 6.154, 22.91], [7.595, 2.506, 20.606], [5.784, 4.554, 19.023], [5.047, 0.909, 24.922], [5.596, 7.594, 19.818], [3.904, 6.154, 24.498], [4.321, 5.773, 19.855], [6.034, 2.608, 16.138], [2.504, 6.376, 20.655], [6.702, 6.298, 18.761], [0.836, 2.141, 18.728], [3.703, 8.179, 20.378], [1.243, 4.409, 23.396], [3.241, 0.013, 18.537], [2.609, 7.907, 24.867], [0.933, 6.729, 15.922], [0.952, 9.54, 19.046], [9.156, 9.654, 24.499], [7.858, 0.909, 24.878], [1.482, 0.525, 17.534], [6.76, 7.847, 21.274], [5.049, 4.401, 24.917], [1.242, 7.908, 23.392], [6.49, 7.906, 23.398], [1.598, 6.566, 18.902], [3.007, 3.205, 20.107], [6.17, 4.002, 21.183], [6.483, 1.019, 21.331], [9.565, 3.004, 20.467], [1.202, 0.832, 21.277], [1.887, 5.853, 14.076], [6.148, 9.254, 18.824], [0.43, 2.2, 14.949], [2.292, 4.38, 17.315], [7.929, 9.861, 16.752], [2.24, 1.674, 16.096], [10.036, 4.418, 17.895], [8.986, 9.561, 20.557], [9.253, 5.817, 20.118], [8.809, 5.654, 15.94], [3.278, 10.214, 14.297], [8.16, 1.149, 19.104], [5.565, 4.033, 14.317], [1.483, 9.427, 16.343], [6.37, 6.512, 14.95], [5.483, 2.387, 19.414], [1.956, 4.276, 12.571]]}, "notes_on_the_results": {"known_limit": "Where our DFT code holds a lanthanide's 4f shell in the core, it uses pslibrary's PAW files with an added f projector. That projector was set by agreement with VASP, so a repeat in VASP isn't wholly independent. "}, "run_times": ["melt and quench of 2 cells with the learned potential PET-MAD, 64 runs (161 atoms): 2,037 to 5,938 s each on 4 vCPUs (AMD EPYC, Intel Xeon).", "r²SCAN relaxation in our DFT code, 127 runs (161 atoms): 320 to 2,757 s each on 16 vCPUs (AMD EPYC, Intel Xeon).", "HSE06 single point in our DFT code, 4 runs (161 atoms): 553 to 1,303 s each on 16 vCPUs (AMD EPYC, Intel Xeon)."]}